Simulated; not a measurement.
{"formula": "C32H26O2", "space_group": "P-1", "property": "orbital make-up of the electronic states", "method": {"name": "r²SCAN+rVV10, with Löwdin's projections of the states", "program": "our DFT code", "known_error": "In our tests on 61 crystals, our DFT code and VASP agreed within 0.05 eV on a centre and 1 point on a share nine times in ten, but another choice of orbitals often changes a share by 10 to 60% of itself, and typically moves a centre by 0.1 eV, or by 0.3 for an early metal's d and 0.7 for a metal's p."}, "notes": ["Our DFT code projects the states on free atoms' orbitals, made orthogonal by Löwdin's method, and our own script averages over energy, so counts and shares are approximate.", "A shell's centre is the mean energy of the middle 80% of its filled states, over all its element's atoms, and its marks are the means around their 10% and 90% points. Its count includes its share of the bonds, so a formally empty shell has one too.", "Energies are from the valence-band top, and states are counted down to −12 eV. A shell may have gaps between its marks, so its centre is a mean and needn't be a level. Weight in a distant band can pull a mark far out, and the centre too.", "The shares of the highest filled and the lowest empty state are means over any states that are degenerate with them. Those within 0.3 eV can differ, since a flatter band nearby can outweigh that state.", "The rest of the states lies in shells that aren't named, such as most elements' outer s, or in no orbital, as between the atoms."], "caution": "Some of these results are doubtful; see the notes after them.", "structure": {"cell": {"a": 6.8, "b": 8.611, "c": 10.306, "alpha": 99.64, "beta": 97.93, "gamma": 107.76}, "sites": [["C", "2i", 0.0044, 0.1642, 0.0514], ["C", "2i", 0.0219, 0.3336, 0.1002], ["C", "2i", 0.0777, 0.2481, 0.6036], ["C", "2i", 0.1311, 0.7031, 0.5792], ["C", "2i", 0.1205, 0.2547, 0.7417], ["C", "2i", 0.1695, 0.9443, 0.0486], ["C", "2i", 0.1758, 0.1095, 0.0991], ["C", "2i", 0.1969, 0.4439, 0.1887], ["C", "2i", 0.208, 0.2017, 0.5227], ["C", "2i", 0.2864, 0.2108, 0.7971], ["C", "2i", 0.3378, 0.8831, 0.0975], ["C", "2i", 0.3571, 0.2301, 0.1882], ["C", "2i", 0.3683, 0.3921, 0.2318], ["C", "2i", 0.3751, 0.1584, 0.5806], ["C", "2i", 0.4135, 0.8959, 0.2282], ["C", "2i", 0.4167, 0.1591, 0.7177], ["H", "2i", -0.0049, 0.614, 0.6027], ["H", "2i", 0.0195, 0.2923, 0.8036], ["H", "2i", 0.1048, 0.623, 0.9361], ["H", "2i", 0.1688, 0.8259, 0.6459], ["H", "2i", 0.2071, 0.5721, 0.2247], ["H", "2i", 0.1801, 0.1976, 0.4161], ["H", "2i", 0.2652, 0.6593, 0.5923], ["H", "2i", 0.314, 0.2151, 0.9038], ["H", "2i", 0.3398, 0.95, 0.3025], ["H", "2i", 0.3986, 0.8177, 0.0215], ["H", "2i", 0.4904, 0.1917, 0.2186], ["H", "2i", 0.4775, 0.1236, 0.518], ["H", "2i", 0.5094, 0.4824, 0.2979], ["O", "2i", 0.0935, 0.7123, 0.4418]], "relaxed_in": "r²SCAN+rVV10", "starting_structure": "a measured one from the Crystallography Open Database"}, "values": {"filled_shells": {"C 2p": {"electrons_per_atom": 2.8, "centre_eV": -5.49, "lower_mark_eV": -9.9, "upper_mark_eV": -1.8}, "H 1s": {"electrons_per_atom": 0.7, "centre_eV": -6.42, "lower_mark_eV": -10.3, "upper_mark_eV": -3.7}, "O 2p": {"electrons_per_atom": 4.1, "centre_eV": -5.4, "lower_mark_eV": -8.8, "upper_mark_eV": -1.9}}, "shares_within_0.3_eV_of_the_valence_band_top_percent": {"C 2p": 93, "O 2p": 4, "H 1s": 2, "the rest": 1}, "shares_within_0.3_eV_of_the_conduction_band_bottom_percent": {"C 2p": 94, "H 1s": 2, "O 2p": 1, "the rest": 3}, "shares_of_the_highest_filled_state_percent": {"C 2p": 92, "O 2p": 5, "H 1s": 1, "the rest": 1}, "shares_of_the_lowest_empty_state_percent": {"C 2p": 94, "H 1s": 2, "O 2p": 1, "the rest": 3}}, "ground_state": {"method": "r²SCAN+rVV10", "program": "our DFT code", "energy_above_hull_meV_per_atom": 188, "magnetic_order": "none"}, "notes_on_the_results": {"notes": ["What a shell has below the lowest energy that is counted, as in the 2s bands of N, O and F, is left out, so its count can be short. That limit may run through a band here, so the marks and centres of H 1s may depend on it.", "The remaining notes are on the crystal's structure and ground state.", "Its volume ends 7% smaller than in the measured structure from which it began. The calculation leaves out thermal and zero-point expansion.", "In our tests on crystals of molecules, so narrow a gap in r²SCAN+rVV10 was typically 25 to 40% narrower than HSE06's, which may itself be too narrow."]}, "run_times": {"this_property": ["Our DFT code, r²SCAN+rVV10 single point with density of states (60 atoms, 48 k-points, 378-point k-mesh for the density of states): 2.1 min on 16 vCPUs (AMD EPYC)."]}}